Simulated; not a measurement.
{"formula": "BiCuW2O8", "space_group": "P-1", "property": "Seebeck coefficient against doping and temperature", "of": {"carriers": "holes"}, "method": {"name": "Boltzmann equation at a constant relaxation time, on r²SCAN's bands with spin–orbit coupling", "program": "The DFT code and BoltzTraP2 26.3.1", "known_error": "In our tests on 18 doped crystals with gaps under 1 eV in r²SCAN, it missed 76 measured coefficients by 24 μV/K in the median, and nine in ten by under 100."}, "notes": ["BoltzTraP2 interpolated the bands from 411 k-points that symmetry leaves distinct, and misses further points near the edges by about 1 meV.", "Each mass is that of one parabolic band with as many holes and the same conductivity or Seebeck coefficient. Those are of the holes alone, and count the undoped crystal's own among them.", "The values without an axis are for grains of all orientations side by side. In so low a symmetry the axes are the conductivity's principal ones, which are found anew at each doping and temperature.", "While one sign of carrier conducts, the coefficient depends on how the relaxation time changes with energy, and not on its length. The second set of values has scattering in proportion to the density of states, which in doped crystals missed measurements by more, nearly always falling short, and sometimes had the wrong sign.", "The highest power factor is sought among the dopings of 10¹⁷ to 10²¹ per cm³ that give the coefficient the carriers' own sign, and leave the Fermi level within 0.5 eV of the gap.", "Doping only moves the Fermi level in the static crystal's bands, which is crude at 10²¹ per cm³. Phonon drag and polarons are left out, and whether the crystal can be so doped or so heated isn't calculated.", "The remaining notes are on the crystal's structure and ground state.", "A measured crystal that otherwise matches it is reported with a distortion to a lower symmetry, which the calculated one lacks.", "r²SCAN binds monovalent Cu in oxides too weakly against divalent Cu and the metal, by about 0.1 eV for each Cu atom in our test against measurement. So it makes Cu₂O unstable against CuO and Cu, though the real one is stable.", "r²SCAN puts Cu's and Ag's filled d levels too high, so such a compound's gap is typically 0.8 to 1.5 eV too narrow, and can close.", "With spin–orbit coupling a gap in r²SCAN is usually too narrow, so it needn't be nearer the real one than the gap without."], "caution": "Some of these results are doubtful; see the notes after them.", "structure": {"cell": {"a": 5.01, "b": 6.052, "c": 6.161, "alpha": 109.45, "beta": 92.08, "gamma": 112.49}, "sites": [["Bi", "1a", 0, 0, 0], ["Cu", "1f", 0.5, 0, 0.5], ["W", "2i", 0.2443, 0.4767, 0.6667], ["O", "2i", 0.003, 0.254, 0.7759], ["O", "2i", 0.032, 0.6899, 0.6623], ["O", "2i", 0.4608, 0.2968, 0.5227], ["O", "2i", 0.4965, 0.7255, 0.9244]], "relaxed_in": "r²SCAN", "starting_structure": "a measured one from the Crystallography Open Database"}, "values": {"net_doping_per_cm3": [1e+18, 1e+19, 1e+20, 1e+21], "seebeck_coefficient_microvolt_per_K": {"300 K": [722, 524, 326, 131], "600 K": [719, 574, 375, 176], "900 K": [-372, 214, 389, 193]}, "seebeck_coefficient_with_scattering_by_density_of_states_microvolt_per_K": {"300 K": [698, 499, 301, 104], "600 K": [570, 549, 352, 153], "900 K": [-504, -129, 362, 179]}, "seebeck_coefficient_by_axis_microvolt_per_K": {"best conducting": {"300 K": [722, 523, 325, 130], "600 K": [741, 572, 374, 173], "900 K": [-523, 238, 390, 191]}, "second": {"300 K": [719, 521, 322, 126], "600 K": [743, 571, 372, 173], "900 K": [-75, 357, 390, 192]}, "third": {"300 K": [758, 559, 361, 168], "600 K": [453, 602, 408, 205], "900 K": [-121, -132, 376, 211]}}, "conductivity_over_relaxation_time_1e18_per_ohm_m_s": {"300 K": [0.0054, 0.054, 0.53, 4.9], "600 K": [0.0041, 0.039, 0.39, 3.5], "900 K": [0.048, 0.043, 0.29, 2.6]}, "conductivity_over_relaxation_time_by_axis_1e18_per_ohm_m_s": {"best conducting": {"300 K": [0.0094, 0.093, 0.93, 8.5], "600 K": [0.0069, 0.068, 0.67, 6.1], "900 K": [0.092, 0.068, 0.49, 4.5]}, "second": {"300 K": [0.006, 0.06, 0.59, 5.3], "600 K": [0.0043, 0.042, 0.42, 3.8], "900 K": [0.027, 0.041, 0.31, 2.8]}, "third": {"300 K": [0.00077, 0.0077, 0.078, 0.82], "600 K": [0.00093, 0.0076, 0.076, 0.74], "900 K": [0.023, 0.022, 0.065, 0.61]}}, "undoped_seebeck_coefficient_microvolt_per_K": {"600 K": -599, "900 K": -426}, "undoped_seebeck_coefficient_with_scattering_by_density_of_states_microvolt_per_K": {"600 K": -764, "900 K": -516}, "undoped_seebeck_coefficient_by_axis_microvolt_per_K": {"best conducting": {"600 K": -784, "900 K": -548}, "second": {"600 K": -287, "900 K": -204}, "third": {"600 K": -118, "900 K": -153}}, "undoped_conductivity_over_relaxation_time_1e18_per_ohm_m_s": {"600 K": 0.0018, "900 K": 0.053}, "undoped_conductivity_over_relaxation_time_by_axis_1e18_per_ohm_m_s": {"best conducting": {"600 K": 0.0036, "900 K": 0.11}, "second": {"600 K": 0.00094, "900 K": 0.029}, "third": {"600 K": 0.00079, "900 K": 0.024}}, "undoped_carriers_of_each_sign_per_cm3": {"600 K": 7.5e+16, "900 K": 2.9e+18}, "fermi_level_below_the_valence_band_top_eV": {"300 K": [-0.16, -0.11, -0.04, 0.03], "600 K": [-0.38, -0.26, -0.14, -0.01], "900 K": [-0.51, -0.42, -0.25, -0.06]}, "conductivity_mass_in_electron_masses": {"300 K": [5.2, 5.3, 5.3, 5.8], "600 K": [7.2, 7.2, 7.2, 8.0], "900 K": [9.7, 9.7, 9.8, 11]}, "seebeck_mass_in_electron_masses": {"300 K": [5.9, 5.9, 5.8, 5.0], "600 K": [4.3, 4.3, 4.3, 3.9], "900 K": [3.4, 3.4, 3.3, 3.0]}, "highest_power_factor_over_relaxation_time_1e10_W_per_m_K2_s": {"300 K": 9.1, "600 K": 11, "900 K": 9.8}, "doping_at_that_power_factor_per_cm3": {"300 K": 6e+20, "600 K": 8e+20, "900 K": 9e+20}, "seebeck_coefficient_at_that_power_factor_microvolt_per_K": {"300 K": 178, "600 K": 192, "900 K": 200}, "gap_of_these_bands_eV": 0.94}, "ground_state": {"method": "r²SCAN", "program": "dft", "energy_above_hull_meV_per_atom": 28, "magnetic_order": "none"}, "notes_on_the_results": {"notes": ["The undoped crystal's own electrons and holes change the coefficient by 10 μV/K or more up to 10¹⁸ per cm³ at 600 K and up to 10¹⁹ at 900 K, and the second set's often at heavier doping and lower temperature too. Those values, of which some even have their sign reversed, hang on the gap, and on giving electrons and holes the same relaxation time. r²SCAN usually makes a gap too narrow. HSE06 gives these bands a gap of 1.81 eV.", "The holes are so heavy that they may hop rather than move in bands, which the calculation assumes.", "The bands have a gap of 0.94 eV, against a gap of 1.35 eV without spin–orbit coupling.", "Within 0.3 eV of their top, the valence bands have maxima at the zone-boundary point k = (0.5, −0.5, 0) (one valley). Here k is in the reciprocal axes of the conventional cell. Valleys with a barrier of under 15 meV between them count as one.", "The undoped values hang on the gap, and the coefficient above all on the assumption that electrons and holes have the same relaxation time. At 600 K they hold only for a perfect crystal, since a real one's defects can outnumber so few carriers. At 300 K the gap is too wide for the sums to give them.", "The remaining notes are on the crystal's structure and ground state.", "The crystal's relaxation began in space group P1 with 12 atoms in the primitive cell, and ended within 0.03 Å of the higher symmetry of space group P-1."]}, "run_times": {"this_property": ["r²SCAN+SOC single point with band energies, 3 runs (12 atoms, 64 k-points): from 40 s (bands at 122 k-points) to 59 s (bands at 219 k-points) on 16 vCPUs (AMD EPYC), summing to 2.5 min.", "BoltzTraP2, band interpolation and Boltzmann transport (12 atoms, 8 bands, 411 irreducible k-points): 10 s on 4 vCPUs (AMD EPYC).", "BoltzTraP2, band interpolation and search for valleys (12 atoms, 8 bands, 411 irreducible k-points): 6 s on 4 vCPUs (AMD EPYC).", "Together these used 42 vCPU-minutes."]}}